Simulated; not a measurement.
{"fragment": "CHCCCH2CHC", "formula": "C6H4", "face": "Ir(111)", "about": "Part of a network of reactions for the thermal atomic layer deposition of Ir on itself. The slab was cut from the crystal at rev-vdW-DF2's lattice (a = 3.859 Å), and is 11.1 Å thick, with its lowest 67% of atoms held. In rev-vdW-DF2's tests of this slab with Cl, CO and an adatom, a finer k-mesh than the energies' moved an energy of adsorption by up to 0.02 eV (1.0%), a wider cell (where the site was the same) by 0.05 eV (2.3%), and more held layers by 0.06 eV (2.9%), where the percentages are of those energies' mean size.", "method": "Plane-wave PAW DFT. rev-vdW-DF2 made the structures and vibrations, from starts that learned potentials proposed, and r²SCAN+rVV10, optB88-vdW and RPBE are single points on those structures. optB88-vdW is close kin to rev-vdW-DF2, so their agreement shows little, and RPBE has no dispersion, so it binds large fragments too weakly. A star marks what is adsorbed. Each fragment is alone in its cell on a clean face, where a film that grows is crowded and rough. Energies are electronic, with no zero-point energy unless they say so. The slab is Ir96, with its lowest 64 atoms held, in a cell of 1.03 nm² by 27.5 Å, with a dipole correction. Its k-mesh is 2×2 shifted for structures and 3×3 shifted for energies, which are extrapolated from a Gaussian smearing of 0.2 eV. Each energy had a search for lower electronic states. rev-vdW-DF2's also tested for a magnet, and the other methods have spin only where it found one. Free molecules and solids were relaxed in rev-vdW-DF2 too, in cells and meshes of their own, and each method has one cutoff for them and the slab. Atoms count as bonded within 1.22 times the sum of their covalent radii plus 0.1 Å, and hollows of different stacking aren't told apart. Wavenumbers are with the slab held still, so by the reduced mass the stretch of a bond to one of its atoms is too low, by up to about half where that atom is much the lighter.", "search": "The learned potential PET-MAD relaxed 112 starts, which were made by docking it at random sites. It then tried 96 changes to the lowest. Another learned potential relaxed 144 more starts. DFT relaxed 4 of the proposed structures.", "known_errors": ["Against 9 binding energies of H, O and small molecules on Ru, Rh and Ir, derived from measurements, the mean absolute error was 0.33 eV (29% of the mean size) in rev-vdW-DF2, 0.49 (43%) in r²SCAN+rVV10, 0.33 (29%) in optB88-vdW and 0.29 (25%) in RPBE. In rev-vdW-DF2, all of them were too strong. RPBE's error is mostly that of NH₃ and two alkanes, which it binds too weakly or not at all. In rev-vdW-DF2, 7 differences between them of over 0.2 eV (0.61 on average) were 25% off, and 100% had the right sign. So rev-vdW-DF2 missed our pass mark (0.2 eV and 25%, with differences under 50% off and 85% right in sign). Trends between faces are barely tested. No measured case had a halogen, a precursor or a large ligand, or was on Mo or a compound.", "A random 75 early fragments were searched again, about three times as hard and from another seed. In rev-vdW-DF2 that found a state over 0.1 eV lower (3% of a mean formation energy) in 6 of them, by at most 0.8 eV. The larger ones among them had had about 50 to 65 starts on PET-MAD, where later ones have 112."], "first_starts_that_became_something_else_on_PET-MAD": {"cyclo[CCCH2CHCCH]*": 3, "CHCCCHCHC* + H*": 3, "cyclo[C(CCH)CCHCH2]*": 2, "CCHCH2CCC* + H*": 2, "others": 1}, "formation_energy_eV": {"reaction": "6 CH4(g) → CHCCCH2CHC* + 10 H2(g)", "rev-vdW-DF2": 5.64, "r²SCAN+rVV10": 6.13, "optB88-vdW": 5.9, "RPBE": 7.79, "range": "2.15 eV, 34% of their mean size (0.49 eV without RPBE)", "signs": "agree"}, "in_rev-vdW-DF2": {"bonded": "C to 3 Ir; C to 1 Ir; C to 2 Ir (×3)", "bonds_to_the_slab_Å": {"C1–Ir(s)": [2.0, 2.04, 2.09], "C2–Ir(s)": [2.19], "C7–Ir(s)": [2.04, 2.24], "C8–Ir(s)": [2.08, 2.13], "C9–Ir(s)": [2.07, 2.19]}, "own_bonds_Å": {"C1–C2": 1.44, "C2–C4": 1.53, "C4–C7": 1.51, "C7–C8": 1.4, "C8–C9": 1.4}, "bader_charge_e": -0.7, "bader_charges_e": {"C1": -0.38, "C2": -0.07, "C4": 0.08, "C7": -0.12, "C8": -0.3, "C9": -0.14}, "work_function_eV": {"clean": 5.75, "with_it": 4.76}, "d_band_centre_of_the_bonded_atoms_when_clean_eV": -2.13, "largest_move_of_a_slab_atom_Å": 0.15, "wavenumbers_cm-1": "166 236 297 306 335 380 411 441 497 523 535 596 604 760 787 862 886 944 1044 1079 1152 1201 1245 1318 1391 1509 2916 2962 3025 3052", "poses_and_their_eV_above_it_on_the_structures_mesh": [["C to 3 Ir; C to 1 Ir; C to 2 Ir (×3)", 0.0], ["C to 3 Ir; C to 1 Ir; C to 2 Ir (×3)", 0.02], ["C to 3 Ir; C to 1 Ir; C to 2 Ir (×3)", 0.08], ["C to 3 Ir; C to 1 Ir (×3); C to 2 Ir", 0.61]], "structure_Å": "C1 0.00 0.00 1.32; C2 -1.00 -0.62 2.14; H3 -0.69 -1.53 2.66; C4 -2.25 0.05 2.75; H5 -2.71 -0.66 3.46; H6 -1.96 0.95 3.33; C7 -3.26 0.45 1.71; C8 -4.65 0.31 1.63; C9 -6.05 0.22 1.75; H10 -6.63 0.56 2.61; Ir(s) -1.31 -0.95 0.00; Ir(s) 1.43 -0.87 0.15; Ir(s) 0.03 1.57 0.09; Ir(s) -3.98 -0.91 0.08; Ir(s) -2.71 1.56 0.08; Ir(s) -5.47 1.54 0.10; Ir(s) -6.80 -0.86 0.15"}, "run_times": ["a search for a fragment's poses with the learned potential PET-MAD (106 atoms): 940 s on 16 vCPUs (AMD EPYC).", "relaxations with a learned potential, and not DFT (106 atoms): 10 s on one shared H100.", "rev-vdW-DF2 relaxation of a slab, 5 runs (96 to 106 atoms): 58 to 162 s each on 16 vCPUs (AMD EPYC).", "rev-vdW-DF2 single point on a slab, with a search for lower electronic states, 3 runs (96 to 106 atoms): 30 to 645 s each on 16 vCPUs (AMD EPYC).", "r²SCAN+rVV10 single point on a slab, with a search for lower electronic states, 2 runs (96 to 106 atoms): 206 to 393 s each on 16 vCPUs (AMD EPYC).", "optB88-vdW single point on a slab, with a search for lower electronic states, 2 runs (96 to 106 atoms): 52 to 109 s each on 16 vCPUs (AMD EPYC).", "RPBE single point on a slab, with a search for lower electronic states, 2 runs (96 to 106 atoms): 39 to 84 s each on 16 vCPUs (AMD EPYC).", "rev-vdW-DF2 force constants of an adsorbate by finite differences in the DFT code, 2 runs (106 atoms): 980 to 1,074 s each on 16 vCPUs (AMD EPYC)."]}